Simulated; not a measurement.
{"formula": "LaYbS3", "space_group": "Pnma", "property": "lattice thermal conductivity", "of": {"temperature_K": 600}, "method": {"name": "the phonons' Boltzmann equation with three-phonon, four-phonon and isotope scattering but none by electrons or spins, and wave-like tunnelling between branches, on forces from r²SCAN", "program": "The DFT code, phono3py 4.13 and FourPhonon 1.3, with our own scripts for the force constants", "known_error": "In our test of r²SCAN near 300 K on 7 crystals with such strongly damped phonons, it was typically a factor of 1.4 from the measured value, and mostly too low. None of those was a metal or a magnet, or held hydrogen."}, "notes": ["La and Yb are ordered here on sites with like surroundings, over which a real sample may mix them at random. The conductivity is the ordered model's. Scattering by disorder is left out, so the disordered alloy's may be several times lower, above all where it mixes unlike masses.", "The conductivity is a mean over directions, for the perfect lattice as it is at 0 K, whether or not that survives to this temperature.", "The force constants were fitted to the forces in 36 randomly displaced supercells, without the long-range forces of Born charges, which need a gap.", "In r²SCAN the crystal has no gap, or one of under 0.1 eV. Heat that electrons carry, which is most of a good metal's, is left out, and so is their scattering of phonons. In our test, InAs, InSb and black phosphorus, whose calculated gaps are under 0.1 eV, came within 13% of their measured conductivities. Cu, TiC and θ-TaN came within 15% of the lattice's part in published calculations that have that scattering, but W was 4 times as high. Al was about 2 to 3.5 times as high as published even without it. TiN, HfN, TaC and NbC, which were checked for their high values, were 4 to 9 times as high as published lattice parts.", "The strongest bonds set the cubic forces' share, which says little of a loosely held atom.", "The carriers' medians are weighted by the heat that each mode carries, and that of the free path needn't be the product of the other two. These medians follow whichever modes still carry the heat, so more scattering can raise them.", "Branches are counted from the lowest at each wavevector.", "The phonons' mesh has 315 wavevectors, and a listed mode's share of the heat is that of all its equivalent wavevectors together. The modes nearest Γ also stand for the longer waves that the mesh misses, so their shares, and those of the lowest frequencies, depend on the mesh. The four-phonon rates are sampled at random, so the lifetime and share of a mode that is scattered mostly that way can be far off.", "Tunnelling between branches is in the conductivity, and is left out of the shares of the heat and of the medians.", "An element's sites are numbered in the order in which the structure lists them.", "The heat capacity and the diffusivity too are the vibrations' alone.", "The supercells' electrons are smeared by 0.2 eV, which weakens any anomaly that comes from the Fermi surface.", "Wavevectors q are in the reciprocal axes of the conventional cell.", "The values leave out spin–orbit coupling.", "The remaining notes are on the crystal's structure and ground state.", "r²SCAN binds trivalent Yb too weakly, by about 0.6 eV for each Yb atom beyond its usual error, and divalent YbCl₂ by 0.4, in our tests against measurement. It also puts Yb's filled 4f levels too high, which narrows the gap of a compound of divalent Yb or closes it.", "The ground state's band edges weren't searched for again with spin–orbit coupling, so its gap with that may be too wide. The ground state's two gaps alone don't show whether spin–orbit coupling has inverted the bands.", "Beside the open 4f shell of trivalent Ce, Eu or Yb, the gap in r²SCAN usually opens at the 4f levels, and was 4 to 8 times too narrow in our tests on five oxides.", "r²SCAN can choose the wrong magnetic order, or give one to a crystal that really has none."], "caution": "Some of these results are doubtful; see the notes after them.", "structure": {"cell": {"a": 7.418, "b": 9.958, "c": 6.665}, "sites": [["La", "4c", 0.0939, 0.25, 0.463], ["Yb", "4a", 0, 0, 0], ["S", "4c", 0.4531, 0.25, 0.6326], ["S", "8d", 0.1873, 0.5678, 0.6766]], "relaxed_in": "r²SCAN", "starting_structure": "a calculated one from the Materials Project"}, "values": {"conductivity_W_per_m_K": 0.84, "conductivity_by_axis_W_per_m_K": {"a": 1.0, "b": 0.77, "c": 0.74}, "isotopically_pure_conductivity_W_per_m_K": 0.84, "conductivity_in_100_nm_grains_W_per_m_K": 0.74, "conductivity_by_axis_within_one_100_nm_grain_W_per_m_K": {"a": 0.87, "b": 0.69, "c": 0.65}, "frequency_below_which_heat_is_carried_in_100_nm_grains_cm-1": {"50%": 46, "90%": 121}, "percent_of_heat_by_the_lowest_three_branches_in_100_nm_grains": 48, "lattice_thermal_diffusivity_mm2_per_s": 0.51, "isochoric_heat_capacity_MJ_per_m3_K": 1.65, "heat_carriers": {"median_free_path_nm": 8.3, "median_speed_km_per_s": 1.8, "median_lifetime_ps": 3.4, "percent_of_heat_capacity_that_carries_half_the_heat": 0.72}, "frequency_below_which_heat_is_carried_cm-1": {"50%": 39, "90%": 111}, "percent_of_heat_by_frequency_cm-1": {"0 to 20": 17, "20 to 40": 34, "40 to 60": 16, "60 to 80": 11, "80 to 100": 9, "100 to 120": 4, "120 to 140": 2, "140 to 160": 1, "160 to 180": 1, "over 180": 5}, "percent_of_heat_by_branch": {"1": 16, "2": 18, "3": 21, "4": 8, "5": 3, "6": 3, "7 to 60": 31}, "modes_that_carry_the_most_heat": [{"branch": 3, "at": "q = (1/7, 0, 0)", "equivalent_wavevectors": 2, "frequency_cm-1": 32, "speed_km_per_s": 4.8, "lifetime_ps": 16, "percent_of_heat": 6.5}, {"branch": 3, "at": "q = (0, 0, 1/9)", "equivalent_wavevectors": 2, "frequency_cm-1": 21, "speed_km_per_s": 3.7, "lifetime_ps": 20, "percent_of_heat": 3.9}, {"branch": 3, "at": "q = (0, 1/5, 0)", "equivalent_wavevectors": 2, "frequency_cm-1": 27, "speed_km_per_s": 3.6, "lifetime_ps": 12, "percent_of_heat": 2.8}, {"branch": 1, "at": "q = (1/7, 0, 1/9)", "equivalent_wavevectors": 4, "frequency_cm-1": 18, "speed_km_per_s": 2.1, "lifetime_ps": 21, "percent_of_heat": 2.4}, {"branch": 2, "at": "q = (0, 1/5, 0)", "equivalent_wavevectors": 2, "frequency_cm-1": 18, "speed_km_per_s": 2.6, "lifetime_ps": 20, "percent_of_heat": 2.4}, {"branch": 2, "at": "q = (1/7, 0, 0)", "equivalent_wavevectors": 2, "frequency_cm-1": 17, "speed_km_per_s": 2.5, "lifetime_ps": 20, "percent_of_heat": 2.1}, {"branch": 1, "at": "q = (0, 1/5, 1/9)", "equivalent_wavevectors": 4, "frequency_cm-1": 16, "speed_km_per_s": 1.7, "lifetime_ps": 26, "percent_of_heat": 2.0}, {"branch": 4, "at": "q = (1/7, 1/5, 0)", "equivalent_wavevectors": 4, "frequency_cm-1": 42, "speed_km_per_s": 3.7, "lifetime_ps": 5.1, "percent_of_heat": 2.0}], "heat_capacity_weighted_anharmonic_linewidth_percent_of_frequency": 5.6, "cubic_forces_at_classical_thermal_displacements_percent_of_harmonic": 28, "four_phonon_percent_of_heat_carrying_phonons_scattering": 22, "tunnelling_percent_of_conductivity": 27}, "ground_state": {"method": "r²SCAN", "program": "dft", "energy_above_hull_meV_per_atom": 67, "magnetic_order": "antiferromagnetic", "kind_of_order_is_decided_in_this_method": false}, "notes_on_the_results": {"notes": ["The forces are those of the antiferromagnetic state that was calculated, at 0 K. Its spins then have less symmetry than the crystal, so the fit averages the force constants over their domains, and misses the harmonic forces by 1.8%. Heat that the spins carry is left out, and so is their scattering of phonons. That scattering would lower the lattice's part, above all where the spins are disordered.", "The conductivity would be 25% higher without four-phonon scattering, and unchanged in the relaxation-time approximation.", "Our own correction for the longest sound waves, which phono3py's mesh samples poorly, gives 12% of the conductivity.", "The grains' walls are taken to scatter every phonon. The conductivity in grains includes 0.23 W/(m K) of tunnelling, which was calculated again with the walls' scattering added to the modes' widths. The values by axis within one grain include tunnelling.", "Tunnelling isn't calculated again for the mean values without four-phonon scattering and with one isotope of each element, but is held at 0.23 W/(m K).", "By the fitted force constants, the lowest optical mode at Γ is 40 cm⁻¹, with 38% of its kinetic energy on Yb, 35% on La and 27% on S (25% on S2); and the lowest mode of the waves that double the cell, at q = (0, 1/2, 0), is 29 cm⁻¹, moving the atoms mostly along c, with 41% of its kinetic energy on Yb, 35% on La and 24% on S (17% on S2). Under 40 cm⁻¹ the fit can be off by tens of cm⁻¹, and can hide a weak instability. A mode can be low because its atoms are heavy, so these shares needn't show which atom is held most loosely.", "At 600 K its phonons are strongly damped. Heat then also shifts their frequencies, which is left out, and can change the value by a third or more.", "The fitted force constants give no imaginary phonon.", "Its harmonic spectrum, by frozen waves, isn't settled, since shifts of the atoms by about 0.003 Å changed the energy or the moments by more than harmonic forces allow. So its stability isn't known, and the same may have spoilt the numbers here.", "The remaining notes are on the crystal's structure and ground state.", "The crystal's relaxation began in space group Pna2_1 with 20 atoms in the primitive cell, and ended within 0.03 Å of the higher symmetry of space group Pnma.", "Another structure of this formula, a measured one (COD 1532896) in space group Cmcm, lies 15 meV per atom below the crystal.", "The magnetic order is undecided, since the lowest states are too close to rank with confidence."]}, "run_times": {"this_property": ["Drawing of randomly displaced supercells: 3 s on 4 vCPUs (AMD EPYC).", "r²SCAN single point, 19 runs (spin-polarised): from 5.4 min (120 atoms, 18 k-points) to 31 min (200 atoms, 16 k-points) on 32 vCPUs, summing to 3.5 h.", "r²SCAN single point, 21 runs (spin-polarised): from 2.8 min (120 atoms, 2×2×2 k-mesh) to 23 min (160 atoms, 2×2×2 k-mesh) on 16 vCPUs, summing to 3.2 h.", "phono3py and FourPhonon, phonon Boltzmann transport with three-phonon scattering and randomly sampled four-phonon processes, after a fit of force constants to given forces (20 atoms, 315 three-phonon q-points): 4.4 min on 16 vCPUs (AMD EPYC).", "Together these used 163 vCPU-hours."]}}